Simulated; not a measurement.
{"formula": "LuRh", "space_group": "Pm-3m", "property": "relaxed structure and formation energy", "method": {"name": "r²SCAN", "program": "dft", "known_error": "On alloys and other crystals with few anions or none in our tests, it missed measured formation enthalpies by 0.05 eV per atom and volumes by 1.5% on average. Its competing phases and elements may have used one too. Put on one zero, their energies agreed within 0.13 meV per atom in nine of ten, but about one magnetic run in fifty ended in another state."}, "notes": ["A learned potential took the relaxation's first steps, and DFT finished it. No distortion of lower symmetry was looked for, except any that an order of spins or orbitals brings, so the crystal may be unstable against one.", "The hull is built from a list of measured and predicted phases of these elements, in the same method. Most of those were relaxed by a learned potential and then loosely by DFT, which in a few left the potential's cell as it was.", "In our tests the cohesive energies of 22 transition metals missed by 0.4 eV per atom on average, and a compound carries its elements' errors in proportion.", "The states at the Fermi level are averaged over about 0.1 eV.", "The formation energy is relative to hcp Lu (ferromagnetic in r²SCAN, unlike the real metal; the moments lower it by about 25 meV per atom) and fcc Rh."], "values": {"formation_energy_eV_per_atom": -1.018, "energy_above_hull_meV_per_atom": 0, "cohesive_energy_eV_per_atom": 5.9, "band_gap_eV": 0.0, "states_at_fermi_level_per_eV_per_atom": 0.32, "unenhanced_sommerfeld_coefficient_mJ_per_K2_per_mol_of_atoms": 0.76, "density_g_per_cm3": 12.46, "volume_Å3_per_atom": 18.51, "magnetic_order": "none", "dimensions_of_bonding": 3, "is_polar": false, "nearest_neighbours_Å": {"Lu–Rh": 2.89}, "neighbours": {"Lu": "8 Rh at 2.89 Å and 6 Lu at 3.33 Å", "Rh": "8 Lu at 2.89 Å and 6 Rh at 3.33 Å"}, "lowest_mixture_of_other_formulas": [{"formula": "Lu5Rh4", "space_group": "Pnma", "share_of_atoms": 0.75, "formation_energy_eV_per_atom": -0.876, "structure_is_by_analogy": true}, {"formula": "LuRh2", "space_group": "Fd-3m", "share_of_atoms": 0.25, "formation_energy_eV_per_atom": -0.79, "structure_is_from": "the Materials Project"}], "energy_above_that_mixture_meV_per_atom": -164}, "measured": ["Measured at an unlisted temperature: a = 3.332 Å (Dwight et al., Acta Crystallographica 18, 835, 1965; COD 2310896). The relaxed volume is 0.1% larger.", "Measured: volume 18.50 Å³/atom (diffraction).", "Measured: volume 18.53 Å³/atom (diffraction)."], "structure": {"cell": {"a": 3.333}, "sites": [["Lu", "1a", 0, 0, 0], ["Rh", "1b", 0.5, 0.5, 0.5]], "relaxed_in": "r²SCAN", "before_relaxation": {"source": "a measured one from the Crystallography Open Database", "space_group": "Pm-3m", "cell": {"a": 3.332}, "sites": [["Lu", "1a", 0, 0, 0], ["Rh", "1b", 0.5, 0.5, 0.5]]}}, "notes_on_the_results": {"notes": ["Learned potentials relaxed some other structures of this formula and put them higher, and DFT didn't calculate them. The nearest is in space group Cmcm, and is estimated to lie about 125 meV per atom higher.", "The relaxed crystal is itself among the listed phases, one from the Materials Project, and the Materials Project or the COD lists a sample in its space group.", "No lower state came from starting with parallel spins. The first, coarse run had moments, which died in the relaxation."]}, "run_times": {"relaxation_and_ground_state": ["r²SCAN single point, 4 runs (2 atoms): from 3 s (1,458 k-points, spin-polarised, light settings) to 5 s (1,458 k-points, light settings) on 4 vCPUs, summing to 17 s.", "r²SCAN relaxation (2 atoms, 2,916 k-points, spin-polarised, 4 steps): 9 s on 4 vCPUs (Intel Xeon 6975P-C).", "r²SCAN relaxation, 2 runs (2 atoms, 4 steps): 12 s (2,916 k-points, spin-polarised) and 13 s (5,488 k-points) on 16 vCPUs (Intel Xeon).", "r²SCAN single point with band energies (2 atoms, 1,372 k-points, bands at 204 k-points): 3 s on 4 vCPUs (AMD EPYC 9R45).", "Together these used 8.6 vCPU-minutes."]}}